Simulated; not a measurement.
{"formula": "LaAuAs", "space_group": "P3m1", "property": "orbital make-up of the electronic states", "method": {"name": "r²SCAN, with Löwdin's projections of the states", "program": "our DFT code", "known_error": "In our tests on 61 crystals, our DFT code and VASP agreed within 0.05 eV on a centre and 1 point on a share nine times in ten, but another choice of orbitals often changes a share by 10 to 60% of itself, and typically moves a centre by 0.1 eV, or by 0.3 for an early metal's d and 0.7 for a metal's p."}, "notes": ["Our DFT code projects the states on free atoms' orbitals, made orthogonal by Löwdin's method, and our own script averages over energy, so counts and shares are approximate.", "A shell's centre is the mean energy of the middle 80% of its filled states, over all its element's atoms, and its marks are the means around their 10% and 90% points. Its count includes its share of the bonds, so a formally empty shell has one too.", "Energies are from the Fermi level, and states are counted down to −12 eV, or −17 for La 5d, As 4s and As 4p. A shell may have gaps between its marks, so its centre is a mean and needn't be a level. Weight in a distant band can pull a mark far out, and the centre too.", "Densities of states are of both spins, and are converged to about 5%, except beside narrow peaks and in dips. Those at the Fermi level are averaged over about 0.1 eV, so beside a steep edge they take in its tail.", "The rest of the states lies in shells that aren't named, such as most elements' outer s, or in no orbital, as between the atoms. Most metals' empty p shells aren't projected on, so their neighbours' counts and shares take in part of that weight.", "The d shell of La is wide enough to take in part of the neighbours' states, so its weight in the filled states and at the Fermi level can be too high.", "The f shell of La is empty in the free atom, so its count is mixed in from other states, and its weight in the filled states and at the Fermi level depends much on the projection.", "These states are calculated without spin–orbit coupling, which would split Au 5d."], "caution": "The crystal's structure or ground state is in some doubt; see the notes after the results.", "structure": {"cell": {"a": 4.401, "c": 4.301}, "sites": [["La", "1a", 0, 0, 0], ["Au", "1b", "1/3", "2/3", 0.4405], ["As", "1c", "2/3", "1/3", 0.5508]], "relaxed_in": "r²SCAN", "starting_structure": "a calculated one from the Alexandria database"}, "values": {"filled_shells": {"La 5d": {"electrons_per_atom": 2.1, "centre_eV": -2.86, "lower_mark_eV": null, "upper_mark_eV": -0.2}, "La 4f": {"electrons_per_atom": 0.2, "centre_eV": -2.41, "lower_mark_eV": -5.8, "upper_mark_eV": -0.2}, "Au 5d": {"electrons_per_atom": 9.5, "centre_eV": -5.51, "lower_mark_eV": -6.6, "upper_mark_eV": -4.0}, "As 4s": {"electrons_per_atom": 1.6, "centre_eV": -11.73, "lower_mark_eV": -12.3, "upper_mark_eV": -6.6}, "As 4p": {"electrons_per_atom": 3.8, "centre_eV": -3.68, "lower_mark_eV": -6.7, "upper_mark_eV": -1.7}}, "states_at_the_fermi_level_per_eV_per_atom": 0.51, "mean_states_per_eV_per_atom_in_ranges_from_the_fermi_level": {"−1.5 to 0 eV": 0.29, "−0.3 to 0 eV": 0.47, "0 to 0.3 eV": 0.6, "0 to 1.5 eV": 0.65}, "shares_at_the_fermi_level_percent": {"La 5d": 61, "As 4p": 10, "La 4f": 7, "Au 5d": 5, "As 4s": 2, "the rest": 15}, "states_at_the_fermi_level_per_eV_per_atom_of_its_element": {"La 5d": 0.94, "La 4f": 0.1, "Au 5d": 0.08, "As 4s": 0.023, "As 4p": 0.16}}, "ground_state": {"method": "r²SCAN", "program": "our DFT code", "energy_above_hull_meV_per_atom": 108, "magnetic_order": "none"}, "notes_on_the_results": {"notes": ["Part of La 5d lies far down, among the s bands, which pull its lower mark down to −8.2 eV, so that isn't given as a value.", "Within 1.5 eV of the Fermi level the density of states, per eV and atom and averaged over about 0.1 eV, is highest (1.52) at the upper end of that range. Within 1.5 eV of the Fermi level it is lowest (0.065) at −0.95 eV.", "The remaining notes are on the crystal's structure and ground state.", "Another structure of this formula, one built by analogy with a form of LaAuSb, in space group P6_3/mmc, lies 33 meV per atom below the crystal."]}, "run_times": {"this_property": ["Our DFT code, r²SCAN single point with density of states (3 atoms, 648 k-points, 4,335-point k-mesh for the density of states): 58 s on 4 vCPUs (Intel Xeon)."]}}